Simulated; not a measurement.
{"formula": "LiVS2", "space_group": "P-3m1", "property": "magnetic moments under pressure", "method": {"name": "r²SCAN, from cells of slightly less and more volume with the shape and atoms relaxed, at 0 K", "program": "dft", "known_error": "In our tests of r²SCAN on three strongly magnetic metals, the net moment's fall with pressure was within 12% of the measured one in two of them, but three times too small in YFe₂, and in 29 crystals whose d ln m/d ln V was 1 or more, another meta-GGA found no magnetic order in half, and typically differed by a factor of two in the rest."}, "notes": ["The remaining notes are on the crystal's structure and ground state.", "r²SCAN can give a metal moments that are too large, or that the real one lacks, and can choose the wrong order."], "caution": "Some of these results are doubtful; see the notes after them.", "values": {"log_moment_slope_with_log_volume": 0.36, "hydrostatic_bulk_modulus_GPa": 61.0}, "structure": {"cell": {"a": 3.454, "c": 6.105}, "sites": [["Li", "1a", 0, 0, 0], ["V", "1b", 0, 0, 0.5], ["S", "2d", "1/3", "2/3", 0.2693]], "relaxed_in": "r²SCAN", "starting_structure": "a measured one from the Crystallography Open Database"}, "ground_state": {"method": "r²SCAN", "program": "dft", "energy_above_hull_meV_per_atom": 0, "magnetic_order": "antiferromagnetic", "kind_of_order_is_decided_in_this_method": false}, "notes_on_the_results": {"notes": ["With 2% less and more volume (steps of 0.02 in ln V), and the shape and atoms relaxed, in the same magnetic order, the pressure changes by +1.26 and −1.18 GPa, which is a bulk modulus of 61.0 GPa. Each 1% of volume changes a by 0.30% and c by 0.41%.", "The integral of the spin density's size, which is 0.51 μB per atom, changes by −0.73% when squeezed and by +0.71% when stretched, so d ln m/d ln V is 0.36.", "Its elastic constants didn't settle whether the structure is mechanically stable, and these results are for it with its symmetry kept.", "The remaining notes are on the crystal's structure and ground state.", "The magnetic order is undecided, since the states that were compared may fill their orbitals differently.", "In its magnetic order, a distortion strains the crystal by up to 1.0%, which is averaged out in the structure that is given.", "The ground state's bands, in r²SCAN, touch or overlap only slightly, and that functional can close a real gap."]}, "run_times": {"this_property": ["r²SCAN relaxation in a fixed cell, 7 runs (8 atoms, 640 k-points, spin-polarised): from 11 s (1 step) to 26 s (3 steps) on 16 vCPUs (AMD EPYC), summing to 2.1 min."]}}